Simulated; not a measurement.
{"formula": "K4NaHg3F12", "space_group": "Im-3m", "property": "orbital make-up of the electronic states", "method": {"name": "r²SCAN, with Löwdin's projections of the states", "program": "our DFT code", "known_error": "In our tests on 61 crystals, our DFT code and VASP agreed within 0.05 eV on a centre and 1 point on a share nine times in ten, but another choice of orbitals often changes a share by 10 to 60% of itself, and typically moves a centre by 0.1 eV, or by 0.3 for an early metal's d and 0.7 for a metal's p."}, "notes": ["Our DFT code projects the states on free atoms' orbitals, made orthogonal by Löwdin's method, and our own script averages over energy, so counts and shares are approximate.", "A shell's centre is the mean energy of the middle 80% of its filled states, over all its element's atoms, and its marks are the means around their 10% and 90% points. Its count includes its share of the bonds, so a formally empty shell has one too.", "What a shell has below the lowest energy that is counted, as in the 2s bands of N, O and F, is left out, so its count can be short.", "Energies are from the Fermi level, and states are counted down to −12 eV, or −17 for K 3p and Hg 5d. A shell may have gaps between its marks, so its centre is a mean and needn't be a level. Weight in a distant band can pull a mark far out, and the centre too.", "Densities of states are of both spins, and are converged to about 5%, except beside narrow peaks and in dips. Those at the Fermi level are averaged over about 0.1 eV, so beside a steep edge they take in its tail.", "The empty d shell of K isn't projected on, though those of Ca, Sr and Ba are. So the other atoms' figures take in part of that weight, and can read up to about a fifth higher than they would beside one of those three.", "The rest of the states lies in shells that aren't named, such as most elements' outer s, or in no orbital, as between the atoms. Most metals' empty p shells aren't projected on, so their neighbours' counts and shares take in part of that weight.", "These states are calculated without spin–orbit coupling, which would split Hg 5d.", "The remaining notes are on the crystal's structure and ground state.", "Without a U, r²SCAN can turn an insulating oxide or halide with moments into a metal.", "r²SCAN can give a metal moments that are too large, or that the real one lacks, and can choose the wrong order."], "caution": "The crystal's structure or ground state is in some doubt; see the notes after the results.", "structure": {"cell": {"a": 8.882}, "sites": [["K", "8c", 0.25, 0.25, 0.25], ["Na", "2a", 0, 0, 0], ["Hg", "6b", 0, 0.5, 0.5], ["F", "12d", 0.25, 0, 0.5], ["F", "12e", 0.2546, 0, 0]], "relaxed_in": "r²SCAN", "starting_structure": "a calculated one from the Alexandria database"}, "values": {"filled_shells": {"K 3p": {"electrons_per_atom": 6.0, "centre_eV": -11.95, "lower_mark_eV": -12.0, "upper_mark_eV": -11.9}, "Hg 5d": {"electrons_per_atom": 9.8, "centre_eV": -4.67, "lower_mark_eV": -6.2, "upper_mark_eV": -1.5}, "F 2p": {"electrons_per_atom": 5.7, "centre_eV": -2.79, "lower_mark_eV": -5.4, "upper_mark_eV": -1.6}}, "states_at_the_fermi_level_per_eV_per_atom": 0.26, "mean_states_per_eV_per_atom_in_ranges_from_the_fermi_level": {"−1.5 to 0 eV": 0.23, "−0.3 to 0 eV": 0.35, "0 to 0.3 eV": 0.17, "0 to 1.5 eV": 0.033}, "shares_at_the_fermi_level_percent": {"F 2p": 63, "Hg 5d": 36, "the rest": 1}, "states_at_the_fermi_level_per_eV_per_atom_of_its_element": {"Hg 5d": 0.61, "F 2p": 0.27}}, "ground_state": {"method": "r²SCAN", "program": "our DFT code", "energy_above_hull_meV_per_atom": 36, "magnetic_order": "ferromagnetic"}, "notes_on_the_results": {"notes": ["Within 1.5 eV of the Fermi level the density of states, per eV and atom and averaged over about 0.1 eV, is highest (0.41) at −0.25 eV. It stays above half of that from −0.68 to +0.13 eV. Within 1.5 eV of the Fermi level it is lowest (0.000) at +1.45 eV.", "The remaining notes are on the crystal's structure and ground state.", "The ground state's Fermi level lies about 0.3 eV below a gap of about 2.2 eV, with 1 hole between them for every 20 atoms. A functional without exact exchange, or a high symmetry, can spread out a carrier that the real crystal traps.", "Spin–orbit coupling takes the ground state's density of states at the Fermi level from 0.26 to 0.43 per eV per atom."]}, "run_times": {"this_property": ["Our DFT code, r²SCAN single point with density of states (20 atoms, 6×6×6 k-mesh, 11×11×11 k-mesh for the density of states, spin-polarised): 60 s on 16 vCPUs (Intel Xeon)."]}}